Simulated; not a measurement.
{"reaction": "Ru(mmp)2 → Ru(mmp) + mmp", "what": "Loss of mmp from bis(1-methoxy-2-methyl-2-propoxo)ruthenium as a radical, in the gas", "ligands": {"mmp": "1-methoxy-2-methyl-2-propoxo"}, "about": "Each species is calculated as one uncharged molecule in vacuum, in its lowest form found, whatever its form in a real solid, liquid or vapour. Molecules are chosen to fill series, and some have never been made.", "series": ["Loss of mmp from M(mmp)2 as a radical, in the gas", "Loss of X from RuX2 as a radical, in the gas"], "method": {"program": "The DFT code, in Gaussian basis sets, with all electrons and scalar relativity (X2C).", "structures": "Shapes, conformers and spins were searched with the learned potential OrbMol-v2. The lowest few of each spin were then relaxed in PBE0-D3(BJ), which also gave the harmonic vibrations. That used x2c-TZVPPall on C and H, and the energies' basis on other atoms.", "energies": "Single points on those structures, each with a search for lower electronic states, in x2c-TZVPPall (quadruple zeta from K on) with added diffuse functions, and with no counterpoise correction. Open shells are unrestricted, and so is a singlet where that lowers it. Each species has the spin that is lowest in ωB97M-V, which is the main method. ωB97M(2) is a double hybrid. Its second-order term can fail badly for a partly filled d shell, above all in the first row.", "thermal_terms": "An ideal gas at 1 bar, of rigid rotors with PBE0-D3(BJ)'s unscaled harmonic vibrations. The entropy of modes under about 100 cm⁻¹ is damped by Grimme's formula. Only one conformer counts, so entropies and free energies of floppy molecules are rough. All the methods share these terms, and the spin–orbit shift.", "charges_and_bond_orders": "Intrinsic charges and spin populations come from the DFT code's own form of intrinsic atomic orbitals, and bond orders are Wiberg–Mayer indices in similar orbitals.", "spin_orbit_coupling": "Its shift is that of self-consistent two-component PBE0, in a triple-zeta basis with spin–orbit core potentials on heavy atoms. A light degenerate radical has its first-order lowering instead, and a free F, Cl or Br atom has its hydride's shift plus that lowering (an atom's from the DFT code's built-in PBE atom)."}, "check_against_measurements": "This reaction counts as unchecked, as the check had too few cases like it. On 30 measured transition metals' bond enthalpies (nearly all to F, Cl or methyl, and none of them to Zr or Hf), ωB97M-V is off by a mean of 18 kJ/mol (4.8%), and passes the marks that were set beforehand.", "check_of_the_search": "Of 139 random reactions that were searched again, with 2.5 times the effort and other random starts, 0 of 263 species and 2 of 32 saddles came out over 4 kJ/mol lower. The largest fall in a barrier was 41 kJ/mol (13%). The reaction enthalpies moved by a mean of 0.1 kJ/mol (0.04%). That leaves out 1 whose repeat hadn't ended.", "products_less_reactants": {"enthalpy_at_298_K_kJ_per_mol": {"ωB97M-V": 444.5, "PBE0-D3(BJ)": 423.8, "r²SCAN-D4": 425.6, "ωB97M(2)": 473.3}, "agreement": "The 4 values agree on its sign. They span 49 kJ/mol, or 11% of ωB97M-V's.", "its_parts_kJ_per_mol": {"ωB97M-V electronic energy": 456.0, "spin–orbit shift": -0.1, "PBE0-D3(BJ) zero-point energy": -14.1, "heating to 298 K": 2.8}, "PBE0-D3(BJ)_entropy_at_298_K_J_per_mol_K": 241, "ωB97M-V_Gibbs_energy_at_1_bar_kJ_per_mol": {"298 K": 373, "500 K": 323, "700 K": 274}, "D3(BJ)_dispersion's_part_of_PBE0's_value_kJ_per_mol": 21.9}, "the_broken_bond_in_PBE0-D3(BJ)": {"ligand": "mmp", "binds": "by 2 of its 2 possible donor atoms", "distances_Å": {"Ru–O": [1.969, 2.081]}, "sum_of_those_bonds'_orders": 0.94, "ligand's_intrinsic_charge_e": -0.41, "ligand's_Bader_charge_e": -0.56, "electronic_energy_to_part_the_unrelaxed_fragments_kJ_per_mol": 484, "their_relaxation_afterwards_kJ_per_mol": {"the rest": -25, "the ligand": -24}}, "ceilings_on_the_rate": {"method": "A rough ceiling, as no path was searched: the equilibrium constant, times the rate at which the two products would rejoin if every collision of hard spheres 5 Å across did so, and at most kT/h. A barrier to rejoining, a change of spin or the need to line up makes the real rate lower, perhaps by powers of ten. It's the forward rate alone, in the high-pressure limit, so a small molecule at a reactor's pressure can be far slower, and a surface far faster. The rates aren't checked against measurements, and an error of 10 kJ/mol changes one 8-fold at 300 °C. The methods share their entropies, whose error can be tenfold too, and isn't in the spread.", "200 °C": {"log10_of_the_rate_per_s": {"ωB97M-V": -26.7, "PBE0-D3(BJ)": -24.4, "r²SCAN-D4": -24.6, "ωB97M(2)": -29.9}, "spread_across_methods_in_powers_of_ten": 5.5, "in_ωB97M-V": {"set_by": "the products' parting", "ΔH_kJ_per_mol": 443, "log10_of_the_prefactor_of_exp(−ΔH/RT)_per_s": 22.2}}, "300 °C": {"log10_of_the_rate_per_s": {"ωB97M-V": -18.2, "PBE0-D3(BJ)": -16.3, "r²SCAN-D4": -16.5, "ωB97M(2)": -20.8}, "spread_across_methods_in_powers_of_ten": 4.5, "in_ωB97M-V": {"set_by": "the products' parting", "ΔH_kJ_per_mol": 442, "log10_of_the_prefactor_of_exp(−ΔH/RT)_per_s": 22.1}}, "400 °C": {"log10_of_the_rate_per_s": {"ωB97M-V": -12.2, "PBE0-D3(BJ)": -10.6, "r²SCAN-D4": -10.7, "ωB97M(2)": -14.4}, "spread_across_methods_in_powers_of_ten": 3.8, "in_ωB97M-V": {"set_by": "the products' parting", "ΔH_kJ_per_mol": 441, "log10_of_the_prefactor_of_exp(−ΔH/RT)_per_s": 22.0}}}, "species": [{"species": "Ru(mmp)2", "name": "bis(1-methoxy-2-methyl-2-propoxo)ruthenium", "formula": "C10H22O4Ru", "spin": "triplet", "⟨S²⟩_in_ωB97M-V": 2.006, "spins_tried": ["singlet", "triplet", "quintet"], "electronic_energies_of_other_low_spins_over_this_one_kJ_per_mol": {"broken-symmetry singlet (a mixture of spins, with ⟨S²⟩ = 0.62 in ωB97M-V)": {"ωB97M-V": 11.9, "PBE0-D3(BJ)": 16.4, "r²SCAN-D4": 10.8, "ωB97M(2)": 6.2}}, "starts_relaxed": {"by the learned potential": 102, "by DFT, until clearly higher": 9}, "in_PBE0-D3(BJ)": {"bonds_to_the_centre": [{"ligand": "mmp", "count": 2, "binds": "by 2 of its 2 possible donor atoms", "distances_Å": {"Ru–O": [1.969, 2.081]}, "sum_of_those_bonds'_orders": 0.94, "ligand's_intrinsic_charge_e": -0.41}], "angles_degrees": {"O–Ru–O": [81, 98, 99, 180]}, "centre's_charge_e": {"intrinsic": 0.82, "Bader": 1.12}, "centre's_intrinsic_spin_population": 1.8, "dipole_moment_D": 0.01, "highest_filled_level_eV": -4.84, "orbital_gap_eV": 3.59, "zero_point_energy_kJ_per_mol": 837.7, "entropy_at_298_K_J_per_mol_K": 576, "strongest_harmonic_infrared_bands_[cm⁻¹,km/mol]": [[667, 223], [982, 282], [1128, 192], [1204, 188], [3029, 175]], "atoms_Å": "Ru 0.000 0.000 0.000; O 0.714 0.662 -1.712; C 2.102 0.839 -1.715; C 2.476 1.873 -2.768; C 2.801 -0.489 -2.003; C 2.519 1.366 -0.345; O 1.908 0.526 0.644; C 2.086 0.979 1.977; H 2.173 1.506 -3.749; H 1.948 2.809 -2.578; H 3.551 2.069 -2.790; H 2.558 -1.224 -1.233; H 3.887 -0.378 -2.047; H 2.450 -0.875 -2.961; H 3.603 1.352 -0.193; H 2.139 2.385 -0.207; H 1.699 1.996 2.084; H 1.520 0.304 2.615; H 3.149 0.955 2.231; O -0.713 -0.661 1.712; C -2.100 -0.840 1.717; C -2.472 -1.875 2.770; C -2.800 0.487 2.006; C -2.518 -1.368 0.348; O -1.908 -0.528 -0.643; C -2.086 -0.981 -1.975; H -2.167 -1.508 3.751; H -1.942 -2.810 2.579; H -3.546 -2.072 2.794; H -3.887 0.374 2.052; H -2.449 0.873 2.964; H -2.559 1.222 1.236; H -3.602 -1.354 0.196; H -2.138 -2.387 0.210; H -3.150 -0.959 -2.228; H -1.698 -1.998 -2.082; H -1.522 -0.306 -2.614"}}, {"species": "Ru(mmp)", "name": "(1-methoxy-2-methyl-2-propoxo)ruthenium", "formula": "C5H11O2Ru", "spin": "quartet", "⟨S²⟩_in_ωB97M-V": 3.758, "spins_tried": ["doublet", "quartet", "sextet"], "electronic_energies_of_other_low_spins_over_this_one_kJ_per_mol": {"broken-symmetry doublet (a mixture of spins, with ⟨S²⟩ = 0.99 in ωB97M-V)": {"ωB97M-V": 21.6, "PBE0-D3(BJ)": 33.0, "r²SCAN-D4": 28.9, "ωB97M(2)": 18.1}, "sextet": {"ωB97M-V": 60.0, "PBE0-D3(BJ)": 37.8, "r²SCAN-D4": 31.2, "ωB97M(2)": 36.4}}, "starts_relaxed": {"by the learned potential": 78, "by DFT, until clearly higher": 3}, "in_PBE0-D3(BJ)": {"bonds_to_the_centre": [{"ligand": "mmp", "count": 1, "binds": "by 2 of its 2 possible donor atoms", "distances_Å": {"Ru–O": [1.94, 2.443]}, "sum_of_those_bonds'_orders": 0.96, "ligand's_intrinsic_charge_e": -0.46}], "angles_degrees": {"O–Ru–O": [77]}, "centre's_charge_e": {"intrinsic": 0.46, "Bader": 0.55}, "centre's_intrinsic_spin_population": 2.83, "dipole_moment_D": 3.5, "highest_filled_level_eV": -4.86, "orbital_gap_eV": 3.04, "zero_point_energy_kJ_per_mol": 414.9, "entropy_at_298_K_J_per_mol_K": 434, "strongest_harmonic_infrared_bands_[cm⁻¹,km/mol]": [[629, 78], [982, 101], [1154, 106], [1203, 120], [3008, 106]], "atoms_Å": "Ru 0.000 0.000 0.000; O 0.469 1.504 1.132; C 1.489 2.344 0.664; C 1.949 3.214 1.826; C 0.980 3.215 -0.482; C 2.674 1.499 0.205; O 2.237 0.583 -0.789; C 3.245 -0.317 -1.178; H 2.761 3.885 1.535; H 1.109 3.816 2.175; H 2.284 2.588 2.654; H 0.670 2.595 -1.326; H 0.115 3.784 -0.141; H 1.746 3.913 -0.830; H 3.473 2.125 -0.211; H 3.068 0.939 1.062; H 4.105 0.220 -1.596; H 3.584 -0.921 -0.329; H 2.827 -0.970 -1.942"}}, {"species": "mmp", "name": "1-methoxy-2-methyl-2-propoxyl radical", "formula": "C5H11O2", "smiles": "COCC(C)(C)[O]", "spin": "doublet", "⟨S²⟩_in_ωB97M-V": 0.755}], "run_times": ["search over shapes, conformers and spins, with the learned potential OrbMol-v2, 3 runs (18 to 37 atoms): 52 to 410 s each on 4 vCPUs (AMD EPYC, Intel Xeon).", "PBE0-D3(BJ) relaxations and vibrations, in the DFT code (37 atoms): 4,587 s on 16 vCPUs (AMD EPYC).", "single points in four functionals, with PBE0's charges and bond orders, in the DFT code, 2 runs (37 atoms): 834 to 1,188 s each on 16 vCPUs (AMD EPYC).", "PBE0-D3(BJ) relaxations and vibrations, in the DFT code, 2 runs (18 to 19 atoms): 111 to 1,419 s each on 8 vCPUs (AMD EPYC).", "single points in four functionals, with PBE0's charges and bond orders, in the DFT code, 4 runs (18 to 19 atoms): 78 to 921 s each on 8 vCPUs (AMD EPYC).", "PBE0 single points without and with spin–orbit coupling, in the DFT code (37 atoms): 311 s on 16 vCPUs (AMD EPYC).", "PBE0 single points without and with spin–orbit coupling, in the DFT code (19 atoms): 164 s on 8 vCPUs (AMD EPYC).", "PBE0 single points without and with spin–orbit coupling, in the DFT code (18 atoms): 130 s on 4 vCPUs (AMD EPYC).", "PBE0-D3(BJ) single points of the two unrelaxed fragments, in the DFT code (19 atoms): 27 s on 16 vCPUs (AMD EPYC)."]}